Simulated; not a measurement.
{"formula": "LaRhO3", "space_group": "Pnma", "property": "point defect", "of": {"defect": "F on O's site", "site": ["O", "8d", 0.2004, 0.5493, 0.6951]}, "method": {"name": "HSE06 supercell at one k-point, with the atoms held where r²SCAN left them after a search in PBEsol, and corrected for its size", "program": "VASP 6.6.1, with our DFT code for the band gap and the permittivities, and pydefect 0.10.1 for the correction", "known_error": "Twenty donors' levels were 0.13 eV from measured ones on average, but the eight deeper than 0.1 eV were 0.3 off and the worst 1.2."}, "notes": ["Charges from +1 to −1 were calculated, in a supercell of 80 atoms whose images lie 11.0 Å apart. There, at one mean-value k-point, away from Γ, VASP relaxed eleven defect structures with PBEsol, and then, with r²SCAN, the best at each charge that the defect held. A relaxation stops, often at its first step in the second functional, once it is predicted to gain under 4 meV more in the first or 8 meV in the second, and that gain is counted. One that runs out of steps may have up to 50 meV left. The size correction (after Kumagai and Oba) uses a static permittivity of 21 to 22 by axis. Of two sites it is on the one that is lowest at a charge of +1, by 0.05 eV in PBEsol. Its other charges were started only there, and on another site its levels may differ.", "Only the nearest neighbours are listed, so longer bonds may be left out."], "caution": "Some of these results are doubtful; see the notes after them.", "structure": {"cell": {"a": 5.751, "b": 7.904, "c": 5.516}, "sites": [["La", "4c", 0.0616, 0.25, 0.4843], ["Rh", "4a", 0, 0, 0], ["O", "4c", 0.4759, 0.25, 0.5966], ["O", "8d", 0.2004, 0.5493, 0.6951]], "relaxed_in": "r²SCAN", "starting_structure": "a measured one from the Crystallography Open Database"}, "values": {"host_band_gap_eV": 2.13, "stable_charges": [1, 0], "further_charges_may_be_stable": true, "transition_levels": [{"charges": "+1/0", "above_valence_band_eV": 1.56, "below_conduction_band_eV": 0.57}]}, "ground_state": {"method": "r²SCAN", "program": "our DFT code", "energy_above_hull_meV_per_atom": 0, "magnetic_order": "none"}, "notes_on_the_results": {"notes": ["VASP then ran HSE06 on four of the defect's structures and on the perfect cell, with the atoms held. Those are the states that were stable in r²SCAN or might become so, and the hybrid hasn't tested any other charge. The valence-band top is the perfect cell's highest level, moved by r²SCAN's step from its k-point to the true top, and the gap of 2.1 eV is HSE06's by our DFT code.", "As the Fermi level rises through the gap, the defect's charge goes from +1 to 0. (+1/0) lies 1.56 eV above the valence-band top and 0.57 eV below the conduction-band bottom. No negative state was found to be stable in the gap.", "Counting from the valence-band top, the study from r²SCAN's energies, in the same gap, has (+1/0) at 1.58 eV.", "At a charge of +1, it has 2 Rh at 2.17 Å and 3 La at 2.54 to 2.83 Å, where O had 2 Rh at 2.07 Å and 3 La at 2.40 to 2.75 Å. At a charge of 0, with one unpaired electron and 70% of the atoms' spin on one Rh, it has 2 Rh at 2.09 to 2.24 Å and 3 La at 2.52 to 2.80 Å, where O had 2 Rh at 2.07 Å and 3 La at 2.40 to 2.75 Å.", "At a charge of 0, HSE06 leaves a force of 0.9 eV/Å, net of any in the perfect cell, on an atom, so that state might gain up to some tenths of an eV by relaxing.", "At a charge of −1 the extra electrons spread widely from each of the search's usual starting structures that settled in PBEsol, whose conduction band lies too low. A DX centre isn't ruled out.", "The remaining notes are on the crystal's structure and ground state.", "Learned potentials relaxed some other structures of this formula and put them higher, and DFT didn't calculate them, so one may still be lower.", "In our tests on compounds of Rh, Ir, Pd, Pt or Au with oxygen or a halogen, so narrow a gap in r²SCAN was typically 45 to 65% narrower than HSE06's, which may itself be too wide."]}, "run_times": {"this_property": ["Our DFT code, r²SCAN single point (20 atoms, 36 k-points): 9 s on 4 vCPUs (AMD EPYC).", "Our DFT code, HSE06 single point with band energies (20 atoms, 64 k-points, bands at 1 k-point): 3.4 min on 16 vCPUs (AMD EPYC).", "Our DFT code, r²SCAN single point with band energies (20 atoms, 90 k-points, bands at 4 k-points): 16 s on 4 vCPUs (AMD EPYC).", "Our DFT code, r²SCAN DFPT Γ-point phonons, permittivity and Born charges with their ground state (20 atoms, 96 k-points, further k-points of its own for the field's response): 2.0 min on 16 vCPUs (AMD EPYC).", "pydefect, finite-size charge corrections, 16 runs: 2 to 4 s each on 4 vCPUs (AMD EPYC), summing to 41 s.", "Its runs, timed or not, include those on the perfect crystal, and the semilocal search for the defect's structures."]}}